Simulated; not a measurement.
{"formula": "Mg17Al11Sn", "space_group": "Cm", "property": "Mössbauer parameters", "of": {"nucleus": "119Sn"}, "method": {"name": "r²SCAN", "program": "dft", "known_error": "In our tests its isomer shifts missed 27 measured ones by 0.12 mm/s on average, and its splittings were typically a quarter off, and too large for tin(II)."}, "notes": ["The parameters are for atoms at rest. Velocities are for the γ ray of 23.87 keV. The splitting has the sign of eQVzz, for the excited level's tabulated quadrupole moment Q of −132 mb (Stone, IAEA, INDC(NDS)-0833, 2021).", "The isomer shift is against CaSnO₃ or SnO₂, from the density at the nucleus by a straight line that is fitted to the measured shifts of 27 sites. How well it ranks similar crystals hasn't been tested.", "Spin–orbit coupling is left out, which can move the gradients at and beside Sn. In our tests it moved some heavy elements' by next to nothing, and Bi's in Bi₂Se₃ by over half."], "structure": {"cell": {"a": 10.534, "b": 14.852, "c": 9.106, "beta": 125.26}, "sites": [["Mg", "2a", 0, 0, 0], ["Mg", "2a", 0.0102, 0, 0.3486], ["Mg", "2a", 0.3116, 0, 0.0592], ["Mg", "2a", 0.3479, 0, 0.6854], ["Mg", "2a", 0.6077, 0, 0.6324], ["Mg", "4b", 0.0202, 0.3021, 0.6637], ["Mg", "4b", 0.0438, 0.3528, 0.3485], ["Mg", "4b", 0.2029, 0.1998, 0.0303], ["Mg", "4b", 0.3371, 0.325, 0.3515], ["Mg", "4b", 0.3475, 0.3416, 0.742], ["Mg", "4b", 0.4443, 0.1603, 0.9427], ["Al", "2a", 0.8291, 0, 0.546], ["Al", "4b", 0.0036, 0.1829, 0.162], ["Al", "4b", 0.1002, 0.0935, 0.713], ["Al", "4b", 0.1902, 0.1827, 0.5316], ["Al", "4b", 0.2338, 0.4059, 0.9761], ["Al", "4b", 0.2811, 0.0907, 0.3446], ["Sn", "2a", 0.6336, 0, 0.1696]], "relaxed_in": "r²SCAN", "starting_structure": "a calculated one from the Materials Project"}, "values": {"sites": {"Sn": {"isomer_shift_mm_per_s": 2.09, "quadrupole_splitting_mm_per_s": -0.32, "Vzz_1e21_V_per_m2": 3.83, "asymmetry": 0.26, "Vzz_axis": "at 31° to its shortest bond (to Al)"}}}, "ground_state": {"method": "r²SCAN", "program": "dft", "energy_above_hull_meV_per_atom": 28, "magnetic_order": "none"}, "notes_on_the_results": {"notes": ["By Löwdin's projections, Sn's valence shell holds 1.57 s and 3.61 p electrons, of which the p orbital along the axis of Vzz holds 1.02 electrons, and the two across it 1.29 each on average. These counts move charge from anions to cations, so they compare only between sites with like neighbours, and to about 0.03 electron. In our tests such counts followed large changes of a gradient, but not always those of about 10%. In a few test crystals an s electron was worth about +3.6 mm/s of shift, and a p electron −0.4."]}, "run_times": {"this_property": ["r²SCAN single point with electric field gradients, 2 runs (29 atoms): 35 s (96 k-points) and 39 s (192 k-points) on 16 vCPUs.", "r²SCAN single point (29 atoms, 180 k-points): 54 s on 16 vCPUs (AMD EPYC).", "Together these used 34 vCPU-minutes."]}}